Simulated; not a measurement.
{"formula": "Ru", "space_group": "P6_3/mmc", "property": "the thermal expansion, the Grüneisen parameter, and the volume and bulk modulus when warm", "method": {"name": "quasi-harmonic phonons, starting from the crystal as relaxed in r²SCAN", "program": "The DFT code; the learned potential PET-OMAD; the learned potential PET-MAD; the learned potential PET-OMat", "settings": {"functional": "PBEsol", "axes": false}, "run_in": "PBEsol", "by_quantity": ["bulk modulus: PBEsol, Reuss's bound at 300 K, on the crystal relaxed again in that", "Grüneisen parameter: PBEsol, quasi-harmonic to first order, at 300 K, on the crystal relaxed again in that", "heat capacity: PBEsol, quasi-harmonic to first order, at constant pressure, with the electrons' part, if any, at 300 K, on the crystal relaxed again in that", "linear thermal expansion: PBEsol, quasi-harmonic to first order, at 300 K, on the crystal relaxed again in that; a mean over directions", "mean linear thermal expansion: PBEsol, quasi-harmonic to first order, on the crystal relaxed again in that; a mean over directions"], "in_general": "Phonons at a few wavevectors are calculated with the crystal pulled and pushed, after relaxing it in the chosen functional. Grüneisen's relation gives the expansion, at the volume of 0 K. Further anharmonicity and magnetic disorder are left out. For 50 simple crystals at 300 K, PBEsol and r²SCAN were typically 5–10% off measurement, and one time in ten a quarter off (Adachi, 2009; Corruccini and Gniewek, 1961; others). The DFT code gives the forces and stresses. Our own scripts take the compliance and the phonons by finite differences, and sum over the modes. Learned potentials, on structures that they relaxed, usually guide the choice of wavevectors and swelling.", "caveats": ["Learned potentials only chose its wavevectors and screened its stability.", "This first-order formula was chosen here over the full quasi-harmonic one because it matched measured expansions better, and this crystal may have been among those compared."]}, "values": {"mean_linear_thermal_expansion_at_300_K_by_PBEsol_in_10⁻⁶/K": 5.9, "mean_linear_thermal_expansion_from_300_to_1000_K_by_PBEsol_in_10⁻⁶/K": 6.4, "mean_Grüneisen_parameter_at_300_K_by_PBEsol": 2.07, "thermal_pressure_coefficient_at_300_K_by_PBEsol_in_MPa/K": 6.04, "Reuss_bulk_modulus_at_300_K_by_PBEsol_in_GPa": "337.3 (and 346.1 at 0 K without vibrations)", "heat_capacity_at_constant_pressure_at_300_K_by_PBEsol_in_J/(K·mol_of_atoms)": 23.8, "volume_at_300_K_with_vibrations_by_PBEsol_in_Å³_per_atom": "13.4 (and 13.32 without them)", "mean_linear_thermal_expansion_at_300_K_in_the_full_quasi-harmonic_approximation_by_PBEsol_in_10⁻⁶/K": 6.1, "share_of_the_positive_part_of_the_expansion_at_300_K_that_modes_with_a_negative_Grüneisen_parameter_cancel_by_PBEsol_in_%": 0}, "structure": {"cell": {"a": 2.704, "c": 4.261}, "sites": [["Ru", "2c", "1/3", "2/3", 0.25]], "relaxed_in": "r²SCAN", "starting_structure": "a measured one from the Crystallography Open Database"}, "notes_on_the_results": {"notes": ["Thermal expansion, quasi-harmonic to first order, in the DFT code with PBEsol, after relaxing the crystal again in that method, to 13.32 Å³ per atom. The phonons are frozen waves at 4 special wavevectors, in supercells of up to 8 atoms, with the crystal pulled and pushed by up to 0.8%. The wavevectors were chosen by the learned potentials PET-OMAD and PET-MAD, which give 5.8 and 7.9 × 10⁻⁶/K for the mean coefficient, on structures that the potentials relaxed and DFT didn't. In our tests such a set typically missed a denser one's mean coefficient by 1%, and one time in ten by 4%.", "At 300 K the mean linear coefficient is 5.9 × 10⁻⁶/K. The mean coefficient is 3.2 at 100 K, 5.3 at 200 K, 6.1 at 400 K, 6.3 at 500 K, 6.4 at 700 K, 6.6 at 1000 K and 6.7 at 1300 K, and averages 6.4 from 300 to 1000 K. The modes and the stiffness are kept as at 0 K, so a real crystal's coefficient usually rises further when hot.", "At 300 K the coefficient is the mean Grüneisen parameter, 2.07, times the heat capacity, 2.92 J/(K cm³), over three times the bulk modulus, 342.0 GPa by Reuss's bound, all at the volume that zero-point motion gives at 0 K. The first two multiply to the thermal pressure coefficient, by which the pressure rises at fixed volume: 6.04 MPa/K. The full quasi-harmonic approximation, which lets the crystal soften as it swells and here, as a simplification, takes each frequency as a straight line in the strain, gives 6.1 × 10⁻⁶/K, which is no surer.", "The lowest third of the modes, at 153 cm⁻¹ on average, have a Grüneisen parameter of 1.88, and add 1.8 × 10⁻⁶/K to the mean coefficient. For the middle third (212 cm⁻¹) those are 2.01 and 1.9, and for the highest (249 cm⁻¹) 2.37 and 2.1. In our test, a finer set of wavevectors typically moved such a parameter by under 0.1, but by up to 0.4, and a frequency by up to 6%. The electrons add 0.1 × 10⁻⁶/K to the mean coefficient. No mode at these wavevectors has a negative Grüneisen parameter.", "Zero-point motion changes the static crystal's volume by +0.28%, and warming to 300 K by a further +0.34%, which makes 13.40 Å³ per atom. That takes the bulk modulus from the static crystal's 346.1 GPa to 337.3. The heat capacity at 300 K is 23.5 J/(K·mol of atoms) at constant volume, and 23.8 at constant pressure. Of each, 0.6 is the electrons'.", "The calculated modes' frequencies follow, in cm⁻¹ at the volume of 0 K, with each one's Grüneisen parameter under an even pressure in brackets. At q = (0, 0, 1/4), which stands for 6.2% of the zone: 2 × 73 (1.40), 138 (1.91), 2 × 188 (1.42), 244 (2.71). At q = (1/4, 0, 1/4), which stands for 37.5% of the zone: 138 (1.77), 147 (1.59), 214 (2.19), 215 (1.60), 231 (2.10), 264 (2.28). At q = (1/2, 0, 1/4), which stands for 18.8% of the zone: 157 (2.01), 162 (2.27), 193 (2.65), 212 (1.89), 237 (2.61), 254 (2.60). At q = (1/4, 1/4, 1/4), which stands for 37.5% of the zone: 166 (1.98), 195 (2.22), 210 (1.99), 231 (2.34), 251 (2.46), 255 (2.15). Here q is in the reciprocal axes of the conventional cell.", "In DFT the crystal is stable at the wavevectors that were calculated, near the volume that zero-point motion gives it, and hasn't been tested elsewhere. The electrons are smeared by 0.25 eV, which can hide an instability that comes from states near the Fermi level. The crystal is stable throughout the zone in the learned potentials PET-OMAD, PET-MAD and PET-OMat, on structures that the potentials relaxed and DFT didn't. Left out are defects, melting and other changes of phase, and any anharmonicity beyond the modes' shift with strain."], "on_the_method": {"caveats": ["The wavevectors were chosen by the learned potentials PET-OMAD and PET-MAD, which give 5.8 and 7.9 × 10⁻⁶/K for the mean coefficient, on structures that the potentials relaxed and DFT didn't. In our tests such a set typically missed a denser one's mean coefficient by 1%, and one time in ten by 4%.", "For the middle third (212 cm⁻¹) those are 2.01 and 1.9, and for the highest (249 cm⁻¹) 2.37 and 2.1. In our test, a finer set of wavevectors typically moved such a parameter by under 0.1, but by up to 0.4, and a frequency by up to 6%."]}}, "run_times": {"this_calculation": ["PBEsol single point, 21 runs: from 1 s (2 atoms, 486 k-points) to 26 s (8 atoms, 264 k-points, 541 eV cutoff) on 4 vCPUs, summing to 3.3 min.", "PBEsol relaxation, 2 runs (2 atoms): 5 s (3,888 k-points, 5 steps) and 10 s (10,000 k-points, 4 steps) on 4 vCPUs (AMD EPYC).", "The learned potential PET-OMAD, relaxation, and quasi-harmonic phonons in supercells (2-atom unit cell): 25 s on 4 vCPUs (AMD EPYC).", "The learned potential PET-MAD, relaxation, and quasi-harmonic phonons in supercells (2-atom unit cell): 34 s on 4 vCPUs (AMD EPYC).", "The learned potential PET-OMat, relaxation, and quasi-harmonic phonons in supercells (2-atom unit cell): 24 s on 4 vCPUs (AMD EPYC).", "Together these used 20 vCPU-minutes."]}}